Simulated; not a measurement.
{"formula": "Ag2BeSiTe4", "space_group": "I-4", "property": "piezoelectric response", "method": {"name": "r²SCAN+rVV10, from the Berry phases and stresses of strained cells, the Born charges and the vibrations at Γ, at 0 K, with the response to a field in r²SCAN", "program": "dft", "known_error": "In our tests of r²SCAN on three crystals like wurtzite, d₃₃ was 2 to 20% from the measured one, and a soft crystal's coefficients, or those whose electrons' and atoms' parts largely cancel, can be much further off."}, "notes": ["The coefficients are the independent ones of one domain, in Voigt's notation, with x along a and y in the plane of a and b. e is for a held strain, and d for a free crystal.", "The values leave out spin–orbit coupling.", "The remaining notes are on the crystal's structure and ground state.", "r²SCAN+rVV10 puts Cu's and Ag's filled d levels too high, so such a compound's gap is typically 0.6 to 1.1 eV too narrow, and can close.", "With spin–orbit coupling a gap in r²SCAN+rVV10 is usually too narrow, so it needn't be nearer the real one than the gap without."], "caution": "Some of these results are doubtful; see the notes after them.", "values": {"largest_longitudinal_e_C_per_m2": 0.09, "largest_longitudinal_d_pC_per_N": 1.8, "largest_shear_d_pC_per_N": 5.8, "size_of_hydrostatic_d_pC_per_N": 0.0, "largest_longitudinal_g_mV_m_per_N": 19.1, "largest_thickness_coupling_k2_percent": 0.1, "largest_shear_thickness_coupling_k2_percent": 0.9, "largest_clamped_film_e31f_C_per_m2": 0.16, "largest_harvesting_figure_GPa": 0.3, "e_C_per_m2": {"e14": 0.15, "e15": 0.0, "e31": -0.02, "e36": -0.07}, "d_pC_per_N": {"d14": 5.8, "d15": -0.2, "d31": -0.7, "d36": -2.4}, "elastic_constants_GPa": {"C11": 73.6, "C12": 42.9, "C13": 45.1, "C33": 63.6, "C44": 25.4, "C66": 27.8, "C16": -0.2}}, "structure": {"cell": {"a": 6.233, "c": 11.372}, "sites": [["Ag", "2a", 0, 0, 0], ["Ag", "2c", 0, 0.5, 0.25], ["Be", "2b", 0, 0, 0.5], ["Si", "2d", 0, 0.5, 0.75], ["Te", "8g", 0.2118, 0.2455, 0.6205]], "relaxed_in": "r²SCAN+rVV10", "starting_structure": "a calculated one from the Alexandria database"}, "ground_state": {"method": "r²SCAN+rVV10", "program": "dft", "energy_above_hull_meV_per_atom": 4, "magnetic_order": "none"}, "notes_on_the_results": {"notes": ["The longitudinal e is largest in size along (x, y, z) = (0.54, 0.61, 0.58), at +0.09 C/m². Of that, −0.53 comes from the electrons with the atoms held, and +0.62 from the atoms' shifts.", "A plate's most nearly longitudinal thickness vibration has a coupling k² of up to 0.1%, with the plate's normal along (x, y, z) = (0.54, 0.62, 0.56). Along it, the static permittivity with the cell held is 10.6, and the stiffness against stretching is 88 GPa. A shear thickness vibration's k² is up to 0.9%, with the normal along (x, y, z) = (0.71, 0.71, 0.00).", "In a film that its substrate holds in the plane, the transverse coefficient e₃₁,f, which is the charge on its faces for a stretch in the plane, is up to 0.16 C/m² in size, with the film's normal along (x, y, z) = (0.40, 0.57, 0.72). The harvesting figure e₃₁,f²/ε is up to 0.3 GPa, with the normal along (x, y, z) = (0.40, 0.57, 0.72), where the film's relative permittivity is 10.6.", "In size, the largest longitudinal d is 1.8 pC/N, along (x, y, z) = (0.52, 0.63, 0.58). The largest voltage coefficient g of a plate with electrodes on its faces, which is d over the free crystal's permittivity, both along its normal, is 19.1 mV m/N, along (x, y, z) = (0.52, 0.62, 0.58). The largest shear coefficient of any cut is 5.8 pC/N in size, with the field along a, and the shear in the plane normal to the field. The crystal isn't polar, so an equal pressure on all sides gives no polarisation.", "The electrons' and the atoms' parts largely cancel, so e and the figures that follow from it are rough."]}, "run_times": {"this_property": ["r²SCAN+rVV10 finite-difference Γ-point phonons with their ground state (8 atoms, 5×5×5 k-mesh): 6.2 min on 16 vCPUs (AMD EPYC).", "r²SCAN DFPT permittivity and Born charges with their ground state (8 atoms, 5×5×5 k-mesh, 6×6×6 k-mesh for the field's response in a reduced basis): 2.2 min on 16 vCPUs (Intel Xeon).", "r²SCAN+rVV10 single point with Berry-phase polarisation, 3 runs (8 atoms, 6×6×6 k-mesh): 53 to 66 s each on 4 vCPUs (AMD EPYC), summing to 3.0 min.", "r²SCAN+rVV10 single point with Berry-phase polarisation, 2 runs (8 atoms, 6×6×6 k-mesh): 76 to 81 s each on 16 vCPUs (AMD EPYC).", "Together these used 3.2 vCPU-hours."]}}